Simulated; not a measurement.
{"series": "A free film of rutile (P4₂/mnm) SnO2 with (110) faces, 4 layers of cations thick, bare", "what_changes": "the strain", "about": "These values are gathered from the members' own records, and the series may have further members that aren't given here. A pair of members is compared in the methods that have both. The methods disagree on it if two put it in opposite orders, each by more than any stated margin, and it's otherwise too close to tell if one is within that margin. Signs are counted likewise. A percentage is null where the mean size is within the margin. Agreement between methods doesn't show that they're right.", "quantities": [{"quantity": "the mean surface energy of its two faces, in J/m²", "methods_and_checks": ["Single points, in VASP unless another code is named, on r²SCAN+rVV10 structures that the learned potential PET-MAD searched, at 0 K with static nuclei. One-shot HSE06 is HSE06's energy and levels on r²SCAN+rVV10's orbitals, without self-consistency. r²SCAN+rVV10's bare surface energies, as means over Wulff shapes, against 17 measured on oxides, nearly all by calorimetry on powders: 28% off on average (our mark is 25%), and 7 are too large in size; the changes between them are 79% off (mark 50%), and 37 of 49 go the right way. This missed our marks. The measurements disagree too: monoclinic ZrO2 has 3.45 J/m² by its heat of solution (Radha et al., 2009), and 1.93 by that of adsorbing water (Drazin and Castro, 2015). r²SCAN+rVV10's shifts of the outer atoms, against 18 from diffraction on TiO2, Al2O3, MgO and ZnO: 64% off on average (our mark is 40%), and 12 are too large in size; 16 of 18 have the right sign. This missed our marks. A search with twice the effort, from another seed, found a lower form, by over 0.02 J/m², in 0 of 40 bare films that keep their phase. The largest gain was 0.00 J/m², or 0% of their mean surface energy. The records give the forms so found, but a film with no such start may have missed as much."], "members": [{"member": "at -2% biaxial strain", "r²SCAN+rVV10": 1.503, "r²SCAN": 1.284, "PBEsol": 1.097, "LDA": 1.338, "one-shot HSE06": 1.203}, {"member": "at its crystal's own lattice", "r²SCAN+rVV10": 1.516, "r²SCAN": 1.304, "PBEsol": 1.137, "LDA": 1.346, "one-shot HSE06": 1.215}, {"member": "at +2% biaxial strain", "r²SCAN+rVV10": 1.499, "r²SCAN": 1.296, "PBEsol": 1.133, "LDA": 1.334, "one-shot HSE06": 1.214}, {"member": "with its lattice free", "r²SCAN+rVV10": 1.49, "r²SCAN": 1.278, "PBEsol": 1.118, "LDA": 1.316, "one-shot HSE06": 1.175}], "agreement": {"margin": 0.02, "all methods": {"on_each_member's_sign": {"agree": 4, "disagree": 0}, "on_each_pair's_order": {"agree": 0, "disagree": 1, "too_close_to_tell": 5}}, "r²SCAN against r²SCAN+rVV10": {"on_each_member's_sign": {"agree": 4, "disagree": 0}, "on_each_pair's_order": {"agree": 1, "disagree": 0, "too_close_to_tell": 5}, "mean_difference": -0.211, "mean_absolute_difference_as_percent_of_the_mean_size": 14.1, "mean_absolute_difference_in_changes_between_members_as_percent_of_their_mean_size": null}, "PBEsol against r²SCAN+rVV10": {"on_each_member's_sign": {"agree": 4, "disagree": 0}, "on_each_pair's_order": {"agree": 0, "disagree": 0, "too_close_to_tell": 6}, "mean_difference": -0.381, "mean_absolute_difference_as_percent_of_the_mean_size": 25.3, "mean_absolute_difference_in_changes_between_members_as_percent_of_their_mean_size": null}, "LDA against r²SCAN+rVV10": {"on_each_member's_sign": {"agree": 4, "disagree": 0}, "on_each_pair's_order": {"agree": 1, "disagree": 0, "too_close_to_tell": 5}, "mean_difference": -0.168, "mean_absolute_difference_as_percent_of_the_mean_size": 11.2, "mean_absolute_difference_in_changes_between_members_as_percent_of_their_mean_size": null}, "one-shot HSE06 against r²SCAN+rVV10": {"on_each_member's_sign": {"agree": 4, "disagree": 0}, "on_each_pair's_order": {"agree": 1, "disagree": 0, "too_close_to_tell": 5}, "mean_difference": -0.3, "mean_absolute_difference_as_percent_of_the_mean_size": 20.0, "mean_absolute_difference_in_changes_between_members_as_percent_of_their_mean_size": null}}}, {"quantity": "the film's energy over the compound's usual crystal, in meV per cation", "methods_and_checks": ["Single points, in VASP unless another code is named, on r²SCAN+rVV10 structures that the learned potential PET-MAD searched, at 0 K with static nuclei. One-shot HSE06 is HSE06's energy and levels on r²SCAN+rVV10's orbitals, without self-consistency. r²SCAN+rVV10's bare surface energies, as means over Wulff shapes, against 17 measured on oxides, nearly all by calorimetry on powders: 28% off on average (our mark is 25%), and 7 are too large in size; the changes between them are 79% off (mark 50%), and 37 of 49 go the right way. This missed our marks. The measurements disagree too: monoclinic ZrO2 has 3.45 J/m² by its heat of solution (Radha et al., 2009), and 1.93 by that of adsorbing water (Drazin and Castro, 2015). r²SCAN+rVV10's shifts of the outer atoms, against 18 from diffraction on TiO2, Al2O3, MgO and ZnO: 64% off on average (our mark is 40%), and 12 are too large in size; 16 of 18 have the right sign. This missed our marks. A search with twice the effort, from another seed, found a lower form, by over 0.02 J/m², in 0 of 40 bare films that keep their phase. The largest gain was 0.00 J/m², or 0% of their mean surface energy. The records give the forms so found, but a film with no such start may have missed as much."], "members": [{"member": "at -2% biaxial strain", "r²SCAN+rVV10": 537.7, "r²SCAN": 476.4, "PBEsol": 422.9, "LDA": 462.4, "one-shot HSE06": 433.1}, {"member": "at its crystal's own lattice", "r²SCAN+rVV10": 508.3, "r²SCAN": 437.2, "PBEsol": 381.1, "LDA": 451.4, "one-shot HSE06": 407.6}, {"member": "at +2% biaxial strain", "r²SCAN+rVV10": 569.5, "r²SCAN": 489.6, "PBEsol": 421.8, "LDA": 528.3, "one-shot HSE06": 480.6}, {"member": "with its lattice free", "r²SCAN+rVV10": 499.6, "r²SCAN": 428.7, "PBEsol": 374.9, "LDA": 441.3, "one-shot HSE06": 394.1}], "agreement": {"margin": 3.0, "all methods": {"on_each_member's_sign": {"agree": 4, "disagree": 0}, "on_each_pair's_order": {"agree": 5, "disagree": 0, "too_close_to_tell": 1}}, "r²SCAN against r²SCAN+rVV10": {"on_each_member's_sign": {"agree": 4, "disagree": 0}, "on_each_pair's_order": {"agree": 6, "disagree": 0}, "mean_difference": -70.8, "mean_absolute_difference_as_percent_of_the_mean_size": 13.4, "mean_absolute_difference_in_changes_between_members_as_percent_of_their_mean_size": 23.4}, "PBEsol against r²SCAN+rVV10": {"on_each_member's_sign": {"agree": 4, "disagree": 0}, "on_each_pair's_order": {"agree": 5, "disagree": 0, "too_close_to_tell": 1}, "mean_difference": -129.0, "mean_absolute_difference_as_percent_of_the_mean_size": 24.3, "mean_absolute_difference_in_changes_between_members_as_percent_of_their_mean_size": 42.3}, "LDA against r²SCAN+rVV10": {"on_each_member's_sign": {"agree": 4, "disagree": 0}, "on_each_pair's_order": {"agree": 6, "disagree": 0}, "mean_difference": -57.9, "mean_absolute_difference_as_percent_of_the_mean_size": 11.0, "mean_absolute_difference_in_changes_between_members_as_percent_of_their_mean_size": 43.4}, "one-shot HSE06 against r²SCAN+rVV10": {"on_each_member's_sign": {"agree": 4, "disagree": 0}, "on_each_pair's_order": {"agree": 6, "disagree": 0}, "mean_difference": -99.9, "mean_absolute_difference_as_percent_of_the_mean_size": 18.9, "mean_absolute_difference_in_changes_between_members_as_percent_of_their_mean_size": 22.5}}}, {"quantity": "the film's gap, in eV", "methods_and_checks": ["Single points, in VASP unless another code is named, on r²SCAN+rVV10 structures that the learned potential PET-MAD searched, at 0 K with static nuclei. One-shot HSE06 is HSE06's energy and levels on r²SCAN+rVV10's orbitals, without self-consistency. The crystals' ionisation energies in HSE06, one-shot or self-consistent, against 9 from photoemission on oxides and GaN: 7% off on average (our mark is 10%), and 3 are too large in size; the changes between them are 71% off (mark 50%), and 24 of 27 go the right way. This missed our marks. A search with twice the effort, from another seed, found a lower form, by over 0.02 J/m², in 0 of 40 bare films that keep their phase. The largest gain was 0.00 J/m², or 0% of their mean surface energy. The records give the forms so found, but a film with no such start may have missed as much. One-shot gaps are wider than self-consistent ones by 10% in TiO2, 32% in CeO2, and within 5% of them in our other compounds that had both."], "members": [{"member": "at -2% biaxial strain", "r²SCAN+rVV10": 1.65, "one-shot HSE06": 2.72}, {"member": "at its crystal's own lattice", "r²SCAN+rVV10": 1.41, "one-shot HSE06": 2.44}, {"member": "at +2% biaxial strain", "r²SCAN+rVV10": 1.2, "one-shot HSE06": 2.16}, {"member": "with its lattice free", "r²SCAN+rVV10": 1.51, "one-shot HSE06": 2.53}], "agreement": {"margin": 0.05, "one-shot HSE06 against r²SCAN+rVV10": {"on_each_member's_sign": {"agree": 4, "disagree": 0}, "on_each_pair's_order": {"agree": 6, "disagree": 0}, "mean_difference": 1.02, "mean_absolute_difference_as_percent_of_the_mean_size": 70.7, "mean_absolute_difference_in_changes_between_members_as_percent_of_their_mean_size": 23.4}}}, {"quantity": "the crystal's ionisation energy through the film's faces, as their mean, in eV", "methods_and_checks": ["Single points, in VASP unless another code is named, on r²SCAN+rVV10 structures that the learned potential PET-MAD searched, at 0 K with static nuclei. One-shot HSE06 is HSE06's energy and levels on r²SCAN+rVV10's orbitals, without self-consistency. The crystals' ionisation energies in HSE06, one-shot or self-consistent, against 9 from photoemission on oxides and GaN: 7% off on average (our mark is 10%), and 3 are too large in size; the changes between them are 71% off (mark 50%), and 24 of 27 go the right way. This missed our marks. A search with twice the effort, from another seed, found a lower form, by over 0.02 J/m², in 0 of 40 bare films that keep their phase. The largest gain was 0.00 J/m², or 0% of their mean surface energy. The records give the forms so found, but a film with no such start may have missed as much. One-shot gaps are wider than self-consistent ones by 10% in TiO2, 32% in CeO2, and within 5% of them in our other compounds that had both."], "members": [{"member": "at -2% biaxial strain", "r²SCAN+rVV10": 8.67, "one-shot HSE06": 9.53}, {"member": "at its crystal's own lattice", "r²SCAN+rVV10": 8.32, "one-shot HSE06": 9.19}, {"member": "at +2% biaxial strain", "r²SCAN+rVV10": 8.06, "one-shot HSE06": 8.93}, {"member": "with its lattice free", "r²SCAN+rVV10": 8.39, "one-shot HSE06": 9.27}], "agreement": {"margin": 0.05, "one-shot HSE06 against r²SCAN+rVV10": {"on_each_member's_sign": {"agree": 4, "disagree": 0}, "on_each_pair's_order": {"agree": 6, "disagree": 0}, "mean_difference": 0.87, "mean_absolute_difference_as_percent_of_the_mean_size": 10.4, "mean_absolute_difference_in_changes_between_members_as_percent_of_their_mean_size": 3.2}}}, {"quantity": "the mean surface stress, in N/m", "methods_and_checks": ["Single points, in VASP unless another code is named, on r²SCAN+rVV10 structures that the learned potential PET-MAD searched, at 0 K with static nuclei. One-shot HSE06 is HSE06's energy and levels on r²SCAN+rVV10's orbitals, without self-consistency. It hasn't been checked against measurements. A search with twice the effort, from another seed, found a lower form, by over 0.02 J/m², in 0 of 40 bare films that keep their phase. The largest gain was 0.00 J/m², or 0% of their mean surface energy. The records give the forms so found, but a film with no such start may have missed as much."], "members": [{"member": "at -2% biaxial strain", "r²SCAN+rVV10": 3.2}, {"member": "at its crystal's own lattice", "r²SCAN+rVV10": 1.15}, {"member": "at +2% biaxial strain", "r²SCAN+rVV10": 0.97}]}]}